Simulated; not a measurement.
{"formula": "SrRuTeO6", "space_group": "P312", "property": "infrared spectrum", "method": {"name": "r²SCAN, from the harmonic vibrations at Γ and the Born charges, with those charges from Berry phases, and with the electronic permittivity in HSE06", "program": "dft", "known_error": "In our tests of r²SCAN on 200 measured infrared and Raman lines of 41 crystals, half of the frequencies were within 1.6% and nine in ten within 7%, soft ones worst, but no intensity was compared with a measurement; none of those tests was on a magnet."}, "notes": ["In our tests HSE06's electronic permittivity was 5% below the measured one in MnO, and 7 to 25% below PBEsol+U's in four oxides.", "By symmetry, the optical modes are 3A1, seen in Raman spectra alone; 5A2, seen in infrared spectra alone; and 8E, seen in both Raman and infrared spectra.", "Only a few kinds of bond are examined in naming a mode's motion, so it may also stretch others.", "The lines are at their harmonic, transverse frequencies. Stability away from Γ wasn't calculated. Intensities are areas, averaged over directions and for a mole of the formula as it's written. A relative one has the largest as 100, and is null where symmetry forbids the line. Brackets give the direction of the field that is absorbed. Only the main shares of the kinetic energy are given.", "The values leave out spin–orbit coupling.", "The remaining notes are on the crystal's structure and ground state.", "The magnetic orders were compared without spin–orbit coupling, which is strong on Ru, and can change which is lowest.", "r²SCAN can choose the wrong magnetic order, or give one to a crystal that really has none."], "caution": "The crystal's structure or ground state is in some doubt; see the notes after the results.", "values": {"infrared_active_lines": 13, "strongest_line_cm-1": 397, "its_intensity_km_per_mol": 2629, "total_intensity_km_per_mol": 5451, "highest_polar_longitudinal_frequency_cm-1": 706, "lines": [{"frequency_cm-1": 123, "symmetry": "E (⊥ c)", "relative_intensity": 6, "raman_active": true, "kinetic_energy": "Sr 78%"}, {"frequency_cm-1": 139, "symmetry": "A2 (∥ c)", "relative_intensity": 5, "raman_active": false, "kinetic_energy": "Sr 64%, O 25%"}, {"frequency_cm-1": 182, "symmetry": "A2 (∥ c)", "relative_intensity": 0, "raman_active": false, "kinetic_energy": "Te 53%, Ru 38%"}, {"frequency_cm-1": 213, "symmetry": "E (⊥ c)", "relative_intensity": 2, "raman_active": true, "kinetic_energy": "O 94%"}, {"frequency_cm-1": 249, "symmetry": "A2 (∥ c)", "relative_intensity": 2, "raman_active": false, "kinetic_energy": "O 80%"}, {"frequency_cm-1": 286, "symmetry": "E (⊥ c)", "relative_intensity": 5, "raman_active": true, "kinetic_energy": "O 59%, Te 29%"}, {"frequency_cm-1": 297, "symmetry": "A1", "relative_intensity": null, "raman_active": true, "kinetic_energy": "O 100%"}, {"frequency_cm-1": 335, "symmetry": "E (⊥ c)", "relative_intensity": 10, "raman_active": true, "kinetic_energy": "Ru 46%, O 46%"}, {"frequency_cm-1": 397, "symmetry": "E (⊥ c)", "relative_intensity": 100, "raman_active": true, "kinetic_energy": "O 84%", "motion": "stretches Ru–O"}, {"frequency_cm-1": 516, "symmetry": "E (⊥ c)", "relative_intensity": 25, "raman_active": true, "kinetic_energy": "O 96%", "motion": "stretches Ru–O"}, {"frequency_cm-1": 545, "symmetry": "A2 (∥ c)", "relative_intensity": 0, "raman_active": false, "kinetic_energy": "O 95%", "motion": "stretches Te–O and Ru–O"}, {"frequency_cm-1": 561, "symmetry": "E (⊥ c)", "relative_intensity": 22, "raman_active": true, "kinetic_energy": "O 96%", "motion": "stretches Te–O"}, {"frequency_cm-1": 585, "symmetry": "A1", "relative_intensity": null, "raman_active": true, "kinetic_energy": "O 100%", "motion": "stretches Te–O and Ru–O"}, {"frequency_cm-1": 626, "symmetry": "A2 (∥ c)", "relative_intensity": 29, "raman_active": false, "kinetic_energy": "O 72%, Ru 16%", "motion": "stretches Ru–O and Te–O"}, {"frequency_cm-1": 668, "symmetry": "E (⊥ c)", "relative_intensity": 2, "raman_active": true, "kinetic_energy": "O 95%", "motion": "stretches Te–O"}, {"frequency_cm-1": 672, "symmetry": "A1", "relative_intensity": null, "raman_active": true, "kinetic_energy": "O 100%"}]}, "structure": {"cell": {"a": 5.241, "c": 5.361}, "sites": [["Sr", "1a", 0, 0, 0], ["Ru", "1d", "1/3", "2/3", 0.5], ["Te", "1f", "2/3", "1/3", 0.5], ["O", "6l", 0.3829, 0.0069, 0.7036]], "relaxed_in": "r²SCAN", "starting_structure": "a calculated one from the Alexandria database"}, "ground_state": {"method": "r²SCAN", "program": "dft", "energy_above_hull_meV_per_atom": 0, "magnetic_order": "antiferromagnetic", "kind_of_order_is_decided_in_this_method": false}, "notes_on_the_results": {"notes": ["The Born charges, as means over directions and each element's atoms, are 2.76 for Sr, 3.14 for Ru, 4.96 for Te and −1.81 for O. A line's dipole needn't follow from the mean Born charges, since their principal values run from 2.10 to 3.65 for Ru, from 2.33 to 6.28 for Te and from −2.73 to −0.90 for O.", "The remaining notes are on the crystal's structure and ground state.", "The magnetic order is undecided, since the lowest states are too close to rank with confidence.", "The gap depends on the order: in r²SCAN and on the same k-points, another state, with a net moment of 2.0 μB per formula unit, has a gap that is 0.10 eV narrower.", "Without a U, the gap in r²SCAN of a compound with moments on an open d shell can be several times too narrow."]}, "run_times": {"this_property": ["r²SCAN finite-difference Γ-point phonons with their ground state (18 atoms, 196 k-points, spin-polarised): 17 min on 16 vCPUs (Intel Xeon).", "r²SCAN single point with Berry-phase polarisation, 10 runs (18 atoms, 196 k-points, spin-polarised): 20 to 81 s each on 16 vCPUs (Intel Xeon), summing to 9.6 min.", "HSE06 single point (18 atoms, 48 k-points, spin-polarised): 99 s on 16 vCPUs (Intel Xeon).", "HSE06 DFPT permittivity and Born charges with their ground state (18 atoms, 48 k-points, further k-points of its own for the field's response, spin-polarised): 2.9 min on 32 vCPUs (AMD EPYC).", "Together these used 9.0 vCPU-hours."]}}